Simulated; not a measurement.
{"formula": "PdCu4", "space_group": "P4_2/m", "property": "electric field gradients and quadrupole couplings", "method": {"name": "r²SCAN", "program": "our DFT code", "known_error": "In our tests on 74 crystals, 83 quadrupole couplings of various elements lay typically 10% from the measured ones, and within 25% four times in five, though small ones can be far off."}, "notes": ["The gradients are for atoms at rest. Vzz is the tensor's principal value of largest size. A coupling is the size of eQVzz/h, for the isotope's tabulated quadrupole moment Q (Stone, IAEA, INDC(NDS)-0833, 2021). A site's number counts its element's sites in the structure's order.", "The gradient at Pd is what is left of large parts that cancel. In our repeats of gradients over 0.3 × 10²¹ V/m² that passed our other checks, our DFT code's and VASP's sizes differed by over a quarter at 3 of 36 sites of Pd and 12 of 55 of Pt."], "caution": "Some of these results are doubtful; see the notes after them.", "structure": {"cell": {"a": 5.827, "c": 7.197}, "sites": [["Pd", "4j", 0.2084, 0.3976, 0], ["Cu", "2a", 0, 0, 0], ["Cu", "2f", 0.5, 0.5, 0.25], ["Cu", "4j", 0.3953, 0.809, 0], ["Cu", "8k", 0.0966, 0.7029, 0.2507]], "relaxed_in": "r²SCAN", "starting_structure": "a calculated one from the Materials Project"}, "values": {"sites": {"Pd": {"Vzz_1e21_V_per_m2": 1.57, "asymmetry": 0.94, "isotope": "105Pd", "quadrupole_coupling_size_MHz": 25.0, "highest_NQR_line_MHz": 6.69}, "Cu1": {"Vzz_1e21_V_per_m2": -2.19, "asymmetry": 0.37, "Vzz_axis": "at right angles to c (towards a neighbouring Pd)", "isotope": "63Cu", "quadrupole_coupling_size_MHz": 11.6, "highest_NQR_line_MHz": 5.95}, "Cu2": {"Vzz_1e21_V_per_m2": -1.31, "asymmetry": 0.0, "Vzz_axis": "along c", "isotope": "63Cu", "quadrupole_coupling_size_MHz": 6.94, "highest_NQR_line_MHz": 3.47}, "Cu3": {"Vzz_1e21_V_per_m2": 1.8, "asymmetry": 0.36, "Vzz_axis": "along c", "isotope": "63Cu", "quadrupole_coupling_size_MHz": 9.59, "highest_NQR_line_MHz": 4.9}, "Cu4": {"Vzz_1e21_V_per_m2": -1.84, "asymmetry": 0.32, "Vzz_axis": "at 82° to its shortest bond (to Cu)", "isotope": "63Cu", "quadrupole_coupling_size_MHz": 9.76, "highest_NQR_line_MHz": 4.96}}}, "ground_state": {"method": "r²SCAN", "program": "our DFT code", "energy_above_hull_meV_per_atom": 14, "magnetic_order": "none"}, "notes_on_the_results": {"notes": ["By Löwdin's projections, Cu1's d orbitals hold 9.80 electrons, and dxy + dx²−y² − (dxz + dyz)/2 − dz² is 0.00, with z along the axis of Vzz; Cu3's d orbitals hold 9.80 electrons, and dxy + dx²−y² − (dxz + dyz)/2 − dz² is 0.00, with z along the axis of Vzz; Cu4's d orbitals hold 9.80 electrons, and dxy + dx²−y² − (dxz + dyz)/2 − dz² is +0.01, with z along the axis of Vzz. These counts move charge from anions to cations, so they compare only between sites with like neighbours, and to about 0.03 electron. A positive imbalance makes Vzz more positive, but uneven p orbitals, which aren't counted, often outweigh it.", "At Pd, a coarser mesh of k-points may change the gradient by up to a quarter, or by 0.04 × 10²¹ V/m² where it is small.", "Where the asymmetry is near 1, Vzz's sign and axis say little."]}, "run_times": {"this_property": ["Our DFT code, r²SCAN single point with electric field gradients, 2 runs (20 atoms): 33 s (360 k-points) and 42 s (768 k-points) on 16 vCPUs (AMD EPYC).", "Our DFT code, r²SCAN single point (20 atoms, 360 k-points): 23 s on 16 vCPUs (AMD EPYC).", "Together these used 26 vCPU-minutes."]}}